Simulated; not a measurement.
{"step": "CN* → C* + N*", "covered_by": "N*, 6 in the cell, or 5.8 a nm²", "face": "Ir(111)", "about": "Part of a network of reactions for the thermal atomic layer deposition of Ir on itself. The slab was cut from the crystal at rev-vdW-DF2's lattice (a = 3.859 Å), and is 11.1 Å thick, with its lowest 67% of atoms held. In rev-vdW-DF2's tests of this slab with Cl, CO and an adatom, a finer k-mesh than the energies' moved an energy of adsorption by up to 0.02 eV (1.0%), a wider cell (where the site was the same) by 0.05 eV (2.3%), and more held layers by 0.06 eV (2.9%), where the percentages are of those energies' mean size.", "method": "Plane-wave PAW DFT in our DFT code. rev-vdW-DF2 made the structures and vibrations, from starts that learned potentials proposed, and r²SCAN+rVV10, optB88-vdW and RPBE are single points on those structures. optB88-vdW is close kin to rev-vdW-DF2, so their agreement shows little. RPBE has no dispersion, so it binds large fragments too weakly, to the slab and to each other. A star marks what is adsorbed. Energies are electronic, with no zero-point energy unless they say so. PET-MAD ran with D3 dispersion. The slab is Ir96, with its lowest 64 atoms held, in a cell of 1.03 nm² by 27.5 Å, with a dipole correction. Its k-mesh is 2×2 shifted for structures and 3×3 shifted for energies, which are extrapolated from a Gaussian smearing of 0.2 eV. Each energy had a search for lower electronic states. rev-vdW-DF2's also tested for a magnet, and the other methods have spin only where it found one. In a bond or a structure the slab's atoms are marked (s) and the layer's (l), and z is from the slab's highest atom under the layer alone. Atoms count as bonded within 1.22 times the sum of their covalent radii plus 0.1 Å, and hollows of different stacking aren't told apart. Wavenumbers are with the slab held still, so by the reduced mass the stretch of a bond to one of its atoms is too low, by up to about half where that atom is much the lighter. The layer is held still too, so the stretch of a heavy atom's bond to one of its light atoms can be several times too low. The layer's copies are spectators, and whatever the equation names is added to them. Every structure has that same count, which stay whole on the slab but are arranged anew, and its energy is taken against the layer alone, as its own search arranged it, which needn't be the lowest way. What is added can squeeze the spectators into the rest of a small cell, which can cost more than on a wide face at this coverage. Only a metal atom that is added, bare or in a complex, may bond to spectators, and not if one of its ligands is their like. Any other bond to one counts as another species, and so as another step. Whether such a layer would form, or last at a process's temperature, isn't tested here. Each reactant and product is at its lowest found, in a cell of its own with the whole layer.", "the_layer_alone_in_rev-vdW-DF2": {"copies_by_their_bonds": {"N to 3 Ir": 6}}, "search": "The learned potential PET-MAD began 18 scans and 40 guesses with the bonds half made, tried tops in 112 further arrangements of the spectators, and refined the lowest. DFT tried 3 of its lowest paths, and a lower one may exist. Moves between sites, of the spectators too, are taken to be faster than the step.", "known_errors": ["Against 15 barriers of small molecules on Ru, Rh, Ir and NiAl, derived from measurements (three are those of functionals that match molecular beams, one of them RPBE), the mean absolute error was 0.41 eV (46% of the mean size) in rev-vdW-DF2, 0.50 (55%) in r²SCAN+rVV10, 0.35 (39%) in optB88-vdW and 0.16 (18%) in RPBE. On average rev-vdW-DF2 put the 7 from the gas 0.56 eV (77%) too low, the 5 splittings on the surface 0.29 eV (31%) too low and the 3 recombinations 0.28 eV (22%) too high. In rev-vdW-DF2, 29 differences between them of over 0.2 eV (0.87 on average) were 58% off, and 86% had the right sign. So rev-vdW-DF2 missed our pass mark (0.2 eV and 25%, with differences under 50% off and 85% right in sign). RPBE met it. Trends between faces are barely tested. No measured case had a halogen, a precursor or a large ligand, or was on Mo or a silicide.", "That check is of clean faces. Among spectators only two values were checked, water's binding among O on Ru and CO's barrier to burning among O on Rh (with 0.44 of a layer, against the measured 0.5), and the mean absolute error was 0.18 eV (20% of the mean size) in rev-vdW-DF2, 0.33 (37%) in r²SCAN+rVV10, 0.18 (21%) in optB88-vdW and 0.27 (30%) in RPBE. These are too few for a pass.", "A lower arrangement may exist. A fragment that is no step's reactant has seldom had such a start.", "Of 161 random states and tops on covered faces, a search twice as long from another seed found one lower by over 0.1 eV for 29 (18%), by 1.12 eV at most, and only a higher one for 25. It found one for 1 of the 2 that had none.", "In 14 random cases with no spin in the narrower cells, VASP's r²SCAN+rVV10 gave the saddles' heights over their two ends within 0.008 eV of this program's on average (1.0% of their mean size), and 0.04 eV at worst."], "outcome": "The top is a saddle that was converged on DFT's forces, with a negative curvature along its mode. DFT relaxations from its two sides gave the structures before and after it. Those could stop at 0.05 eV/Å, so either may be a shelf and no true minimum.", "top_above_the_reactants_eV": {"covered": {"rev-vdW-DF2": 2.72, "r²SCAN+rVV10": 2.81, "optB88-vdW": 2.88, "RPBE": 3.01, "range": "0.29 eV, 10% of their mean size (0.16 eV without RPBE)"}, "clean": {"rev-vdW-DF2": 1.51, "r²SCAN+rVV10": 1.57, "optB88-vdW": 1.66, "RPBE": 1.68}}, "top_above_the_products_eV": {"covered": {"rev-vdW-DF2": 1.56, "r²SCAN+rVV10": 1.69, "optB88-vdW": 1.52, "RPBE": 1.51, "range": "0.18 eV, 11% of their mean size (0.17 eV without RPBE)"}, "clean": {"rev-vdW-DF2": 2.03, "r²SCAN+rVV10": 2.18, "optB88-vdW": 2.03, "RPBE": 1.96}}, "reaction_energy_eV": {"covered": {"rev-vdW-DF2": 1.16, "r²SCAN+rVV10": 1.12, "optB88-vdW": 1.36, "RPBE": 1.5, "range": "0.38 eV, 30% of their mean size (0.24 eV without RPBE)", "signs": "agree"}, "clean": {"rev-vdW-DF2": -0.52, "r²SCAN+rVV10": -0.6, "optB88-vdW": -0.37, "RPBE": -0.28}}, "rise_of_the_top_from_the_clean_face_eV": {"rev-vdW-DF2": 1.53, "r²SCAN+rVV10": 1.63, "optB88-vdW": 1.48, "RPBE": 1.55, "range": "0.15 eV, 10% of their mean size (0.15 eV without RPBE)", "signs": "agree"}, "rates": {"about": "By transition-state theory, at kT/h over the highest in free energy of the top and the two sides, with no tunnelling, diffusion or count of equivalent paths. Where two fragments meet, a constant is per site, and is to be multiplied by both coverages. The adsorbate's atoms vibrate harmonically on a rigid slab, with imaginary modes and those under 50 cm⁻¹ raised to that, which understates the entropy of what is loosely bound. They leave out the layer's own vibrations and the entropy of its arrangements.", "°C": [200, 300, 400], "forward": {"rev-vdW-DF2_zero_point_change_to_the_top_eV": -0.08, "rev-vdW-DF2_prefactor_over_the_top_at_300_°C_per_s": "7.2e+11", "log10_rate_constant_per_s": {"rev-vdW-DF2": [-16.4, -11.4, -8.0], "r²SCAN+rVV10": [-17.3, -12.2, -8.6], "optB88-vdW": [-18.0, -12.8, -9.1], "RPBE": [-19.4, -13.9, -10.1], "range": [3.0, 2.5, 2.1], "range_without_RPBE": [1.6, 1.4, 1.1]}}, "backward": {"rev-vdW-DF2_zero_point_change_to_the_top_eV": -0.06, "rev-vdW-DF2_prefactor_over_the_top_at_300_°C_per_s": "1.6e+13", "log10_rate_constant_per_s": {"rev-vdW-DF2": [-2.9, 0.0, 2.0], "r²SCAN+rVV10": [-4.3, -1.2, 1.0], "optB88-vdW": [-2.5, 0.3, 2.3], "RPBE": [-2.3, 0.4, 2.4], "range": [2.0, 1.6, 1.4], "range_without_RPBE": [1.8, 1.5, 1.3]}}}, "in_rev-vdW-DF2": {"apart": {"CN*": "C to 1 Ir", "C*": "C to 3 Ir", "N*": "N to 3 Ir"}, "along_the_path": {"before": {"eV_against_the_top_on_the_structures_mesh": -2.31, "parting_C1–N2_Å": 1.2, "bonded": "C to 2 Ir; N to 1 Ir"}, "top": {"eV_against_the_top_on_the_structures_mesh": 0.0, "parting_C1–N2_Å": 1.88, "bonded": "C to 2 Ir; N to 3 Ir"}, "after": {"eV_against_the_top_on_the_structures_mesh": -1.24, "parting_C1–N2_Å": 2.79, "bonded": "C to 3 Ir; N to 3 Ir"}}, "at_the_top": {"bonds_to_the_slab_Å": {"C1–Ir(s)": [1.89, 1.99], "N2–Ir(s)": [1.96, 2.09, 2.14]}, "own_bonds_Å": {"C1–N2": 1.88}, "bader_charge_e": -0.82, "bader_charges_e": {"C1": -0.17, "N2": -0.65}, "work_function_eV": {"the_layer_alone": 6.12, "with_it": 6.29}, "wavenumbers_cm-1": "525i 241 343 452 530 593", "to_the_nearest_spectators_Å": ["N2–N(l) 2.91", "C1–N(l) 3.55", "C1–N(l) 4.29"], "structure_Å": "C1 0.00 0.00 1.34; N2 1.86 -0.26 1.20; Ir(s) 0.55 -1.30 -0.06; Ir(s) -0.72 1.10 -0.02; Ir(s) 3.36 -1.18 -0.01; Ir(s) 2.02 1.14 -0.16; N(l) 3.21 -2.84 1.09; N(l) -3.49 -0.60 1.05; N(l) -0.83 4.20 1.09"}}, "run_times": ["a search for a fragment's layers with the learned potential PET-MAD (116 atoms): 1,474 s on 16 vCPUs (AMD EPYC).", "anneals by molecular dynamics, and relaxations with a learned potential, and not DFT (102 atoms): 120 s on one shared H100.", "relaxations with a learned potential, and not DFT (102 atoms): 1 s on one shared H100.", "rev-vdW-DF2 relaxation of a slab in our DFT code, 4 runs (102 atoms): 79 to 98 s each on 16 vCPUs (AMD EPYC).", "rev-vdW-DF2 single point on a slab in our DFT code, with a search for lower electronic states, 3 runs (102 to 104 atoms): 48 to 541 s each on 16 vCPUs (AMD EPYC).", "a search for a fragment's poses with the learned potential PET-MAD (98 atoms): 152 s on 16 vCPUs (AMD EPYC).", "a search for a step's saddles with the learned potential PET-MAD, 2 runs (98 to 104 atoms): 707 to 748 s each on 16 vCPUs (AMD EPYC).", "a search for a fragment's poses among spectators with the learned potential PET-MAD (104 atoms): 216 s on 16 vCPUs (AMD EPYC).", "rev-vdW-DF2 search for a saddle and its ends in our DFT code, with the learned potential PET-MAD choosing the steps (104 atoms): 3,123 s on 16 vCPUs (Intel Xeon).", "r²SCAN+rVV10 single point on a slab in our DFT code, with a search for lower electronic states, 2 runs (102 to 104 atoms): 267 to 808 s each on 16 vCPUs (AMD EPYC, Intel Xeon).", "optB88-vdW single point on a slab in our DFT code, with a search for lower electronic states, 2 runs (102 to 104 atoms): 83 to 112 s each on 16 vCPUs (AMD EPYC).", "RPBE single point on a slab in our DFT code, with a search for lower electronic states, 2 runs (102 to 104 atoms): 47 to 76 s each on 16 vCPUs (AMD EPYC).", "rev-vdW-DF2 force constants of an adsorbate by finite differences in our DFT code (104 atoms): 632 s on 16 vCPUs (Intel Xeon)."]}